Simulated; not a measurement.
{"formula": "Zr3Zn4Sn2", "space_group": "C2/m", "property": "electric field gradients and quadrupole couplings", "method": {"name": "r²SCAN", "program": "dft", "known_error": "In our tests on 74 crystals, 83 quadrupole couplings of various elements lay typically 10% from the measured ones, and within 25% four times in five, though small ones can be far off."}, "notes": ["The gradients are for atoms at rest. Vzz is the tensor's principal value of largest size. A coupling is the size of eQVzz/h, for the isotope's tabulated quadrupole moment Q (Stone, IAEA, INDC(NDS)-0833, 2021). A site's number counts its element's sites in the structure's order.", "Spin–orbit coupling is left out, which can move the gradients at and beside Sn. In our tests it moved some heavy elements' by next to nothing, and Bi's in Bi₂Se₃ by over half."], "caution": "Some of these results are doubtful; see the notes after them.", "values": {"sites": {"Zr1": {"Vzz_1e21_V_per_m2": -9.26, "asymmetry": 0.31, "isotope": "91Zr", "quadrupole_coupling_size_MHz": 39.4, "highest_NQR_line_MHz": 11.6}, "Zr2": {"Vzz_1e21_V_per_m2": -9.14, "asymmetry": 0.16, "isotope": "91Zr", "quadrupole_coupling_size_MHz": 38.9, "highest_NQR_line_MHz": 11.6}, "Zn1": {"Vzz_1e21_V_per_m2": -2.74, "asymmetry": 0.63, "Vzz_axis": "along c (towards a neighbouring Zn)", "isotope": "67Zn", "quadrupole_coupling_size_MHz": 8.07, "highest_NQR_line_MHz": 2.27}, "Zn2": {"Vzz_1e21_V_per_m2": 3.55, "asymmetry": 0.9, "Vzz_axis": "at 87° to its shortest bond (to Zn)", "isotope": "67Zn", "quadrupole_coupling_size_MHz": 10.5, "highest_NQR_line_MHz": 2.82}, "Sn": {"Vzz_1e21_V_per_m2": 3.32, "asymmetry": 0.49}}}, "structure": {"cell": {"a": 10.232, "b": 4.42, "c": 8.283, "beta": 115.62}, "sites": [["Zr", "2a", 0, 0, 0], ["Zr", "4i", 0.3312, 0, 0.333], ["Zn", "4i", 0.0198, 0, 0.3667], ["Zn", "4i", 0.2533, 0, 0.9363], ["Sn", "4i", 0.3859, 0, 0.7218]], "relaxed_in": "r²SCAN", "starting_structure": "a calculated one from the Alexandria database"}, "ground_state": {"method": "r²SCAN", "program": "dft", "energy_above_hull_meV_per_atom": 25, "magnetic_order": "none"}, "notes_on_the_results": {"notes": ["At Zr1, Zr2 and Sn, a coarser mesh of k-points may change the gradient by up to a quarter, or by 0.04 × 10²¹ V/m² where it is small.", "Where the asymmetry is near 1, Vzz's sign and axis say little."]}, "run_times": {"this_property": ["r²SCAN single point with electric field gradients, 2 runs (9 atoms): 21 s (1,344 k-points) and 35 s (2,304 k-points) on 16 vCPUs (AMD EPYC)."]}}